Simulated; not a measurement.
{"formula": "MgMoO4", "space_group": "C2/m", "property": "the cohesive energy", "method": {"name": "diffusion Monte Carlo on cohesion, starting from the crystal as relaxed in r²SCAN", "program": "QMCPACK 4.4.0; Quantum ESPRESSO 7.5", "as_run": ["QMCPACK calculated the energy by diffusion Monte Carlo, with the nodes of LDA's orbitals, for the structure that r²SCAN relaxed, and moved no atom."], "by_quantity": ["cohesive energy: diffusion Monte Carlo"], "in_general": "Fixed-node diffusion Monte Carlo on LDA's orbitals with ccECP pseudopotentials, extrapolated from two supercells and two time steps, without vibrations or spin–orbit coupling. In our tests this set-up missed twelve simple crystals' measurements without zero-point energy (Goldzak et al., 2022) by 0.05 eV per atom on average and 0.12 at most. r²SCAN's average was 0.06. This set-up missed some compounds of Ti or later groups' metals by up to 0.8. Quantum ESPRESSO gives the crystal's orbitals and size corrections, and QMCPACK its energy. The free atoms are QMCPACK's on PySCF's orbitals, or PySCF's alone for H, Li, Be, Na and Mg. Our own scripts extrapolate the energies.", "caveats": ["In our tests, compounds of Nb, Mo, Rh, Pd, W and Pt were bound too weakly, by up to 1.5 eV for each such atom, so the cohesive energy of MgMoO₄ may be up to 0.25 eV per atom too low, beyond its error.", "The error is that of the walks' statistics and of the extrapolation from two supercells to an endless crystal, with an allowance for the fixed nodes and the pseudopotentials. That allowance, 0.06 eV per atom, mostly cancels between two forms of one formula. But a run scatters by about 0.02, or about its statistical error where that is larger, and such scatter doesn't cancel."]}, "notes": ["QMCPACK calculated the energy by diffusion Monte Carlo, with the nodes of LDA's orbitals, for the structure that r²SCAN relaxed, and moved no atom.", "The error is that of the walks' statistics and of the extrapolation from two supercells to an endless crystal, with an allowance for the fixed nodes and the pseudopotentials. That allowance, 0.06 eV per atom, mostly cancels between two forms of one formula. But a run scatters by about 0.02, or about its statistical error where that is larger, and such scatter doesn't cancel. The statistical error is a chosen aim, which longer walks would lower."], "caution": "Some of these results are doubtful; see the notes after them.", "structure": {"cell": {"a": 10.289, "b": 9.276, "c": 7.042, "beta": 107.12}, "sites": [["Mg", "4g", 0, 0.1793, 0], ["Mg", "4i", 0.201, 0, 0.3579], ["Mo", "4h", 0, 0.2496, 0.5], ["Mo", "4i", 0.2697, 0, 0.905], ["O", "4i", 0.1407, 0, 0.0392], ["O", "4i", 0.1995, 0, 0.6453], ["O", "8j", 0.0417, 0.1527, 0.3037], ["O", "8j", 0.1343, 0.3441, 0.0282], ["O", "8j", 0.1419, 0.3555, 0.6084]], "relaxed_in": "r²SCAN", "starting_structure": "a measured one from the Crystallography Open Database"}, "values": {"cohesive_energy_by_diffusion_Monte_Carlo_in_eV_per_atom": 5.42, "correction_by_diffusion_Monte_Carlo_to_the_cohesive_energy_in_eV_per_atom": null}, "notes_on_the_results": {"notes": ["Cohesive energy by diffusion Monte Carlo: 5.42 ± 0.08 eV per atom, from free atoms with the same pseudopotentials, without zero-point motion.", "r²SCAN itself gives 5.61 eV per atom. The difference, −0.19, doesn't count as a correction, since this set-up may have a larger error for such a compound.", "The walks were in supercells of 24 and 72 atoms at a time step of 0.025 Ha⁻¹, and in the smaller at 0.05 too. Their cohesive energies were first corrected in LDA, by +0.000 and +0.000 eV per atom for their k-points, and by −0.282 and −0.094 for their size, after Kwee, Zhang and Krakauer (2008). The extrapolation to an endless crystal then changes the larger's by +0.031, and that to no time step by −0.102. The walks' statistics alone give an error of 0.034. In our tests, compounds of Nb, Mo, Rh, Pd, W and Pt were bound too weakly, by up to 1.5 eV for each such atom, so the cohesive energy of MgMoO₄ may be up to 0.25 eV per atom too low, beyond its error."], "on_the_method": {"uncertainty_of_the_calculation": {"cohesive energy": "0.08 eV per atom"}}}, "run_times": {"this_calculation": ["Quantum ESPRESSO, LDA ground states without and with the KZK finite-size correction (24 atoms, 4×4×4 k-mesh, 420 Ry cutoff): 20 min on 32 vCPUs (Intel Xeon)."]}}